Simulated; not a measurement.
{"formula": "Cs4CaNi3F12", "space_group": "R-3m", "property": "lattice thermal conductivity", "of": {"temperature_K": 600}, "method": {"name": "the phonons' Boltzmann equation with three-phonon, four-phonon and isotope scattering but none by spins, and wave-like tunnelling between branches, on forces from r²SCAN+U", "program": "The DFT code, phono3py 4.13 and FourPhonon 1.3, with our own scripts for the force constants", "known_error": "In our tests near 300 K, some in PBEsol, crystals that were too anharmonic for this method or had imaginary modes came out at 0.3 to 4 times the measured value."}, "notes": ["The crystal is taken as perfectly ordered, and any mixing of its elements on one kind of site, as in a solid solution, would usually lower the conductivity, and greatly if their masses differ widely.", "The forces are those of the ferromagnetic state that was calculated, at 0 K. Heat that the spins carry is left out, and so is their scattering of phonons. That scattering would lower the lattice's part, above all where the spins are disordered. In our test at 300 K, MnF₂, MnO and MnTe, and NiO and Fe₂O₃ with a U, came out at 0.7 to 1.4 times their measured conductivities, but Cr₂O₃ at 3.4 times.", "An element's sites are numbered in the order in which the structure lists them.", "Wavevectors q are in the reciprocal axes of the conventional cell.", "The remaining notes are on the crystal's structure and ground state.", "In our tests on five chlorides and bromides, the gap in r²SCAN with a U was up to 1.5 eV too narrow. We have tested no fluoride, whose gap may be several eV too narrow.", "r²SCAN+U can choose the wrong magnetic order, or give one to a crystal that really has none."], "caution": "Some of these results are doubtful; see the notes after them.", "values": {"conductivity_W_per_m_K": null}, "structure": {"cell": {"a": 6.222, "c": 30.075}, "sites": [["Cs", "6c", 0, 0, 0.1307], ["Cs", "6c", 0, 0, 0.285], ["Ca", "3a", 0, 0, 0], ["Ni", "3b", 0, 0, 0.5], ["Ni", "6c", 0, 0, 0.4102], ["F", "18h", 0.1414, 0.8586, 0.4564], ["F", "18h", 0.1583, 0.8417, 0.6248]], "relaxed_in": "r²SCAN+U (U = 2.4 eV on Ni)", "starting_structure": "a calculated one from the Materials Cloud three-dimensional crystals database, as copied in the data set Massive Atomic Diversity"}, "ground_state": {"method": "r²SCAN+U", "program": "dft", "energy_above_hull_meV_per_atom": 0, "magnetic_order": "ferromagnetic", "kind_of_order_is_decided_in_this_method": false}, "notes_on_the_results": {"notes": ["The conductivity isn't settled, since in displacements as large as thermal motion's at 600 K the cubic forces are 36.2% of the harmonic ones, and we trust force constants of the lattice at rest only up to 30%. Its phonons' widths are on average 7.8% of their frequencies. The fitted force constants give no imaginary phonon.", "The solution itself came to 1.08 W/(m K), as a mean over directions. That and the figures below may be far off, and count as no values. In our tests, crystals that were too anharmonic mostly came out at 0.4 to 0.9 times their measured conductivities, but CuI at 4 times. The force constants were fitted to the forces in 70 randomly displaced supercells, with Born charges found by perturbation theory with PBEsol+U, on the crystal as relaxed in that, with a U of 6.2 eV on Ni.", "By direction, the solution came to 0.94 W/(m K) in the plane of a and b, and 1.36 along c.", "The heat capacity is 2.39 MJ/(m³ K). In displacements as large as classical thermal motion's, the cubic forces are 36% of the harmonic ones. The strongest bonds set that figure, which says little of a loosely held atom. Over all the modes, most of which carry little heat, the phonons' widths are on average 7.8% of their frequencies, and would be 5.1% without four-phonon scattering. Four-phonon collisions make 19% of the scattering of those that carry the heat.", "Half of the heat is carried by phonons below 38 cm⁻¹, and nine tenths below 229, in a spectrum that reaches 480 and whose widest gap runs from 303 to 331. Half is carried by free paths of over 8.0 nm, in modes that hold 0.61% of the heat capacity. Half is carried by phonons that are faster than 2.0 km/s, and half by those that live longer than 3.9 ps. These medians follow whichever modes still carry the heat, so more scattering can raise them.", "By frequency, in steps of 50 cm⁻¹ from zero, the shares of the heat are 64, 14, 4, 4, 7 and 5%, with 2% above 300. By branch, counted from the lowest at each wavevector, the first 6 carry 21, 23, 23, 2, 2 and 1%, and the other 54 together 28%.", "These are the 8 modes with the largest shares of the heat on this mesh of 441 wavevectors, each with its number of equivalent wavevectors, its frequency, speed and lifetime, and their joint share: branch 3 at q = (1/7, 0, 0), ×6, 35 cm⁻¹, 3.7 km/s, 6.8 ps, 5.1%; branch 3 at q = (0, 0, 1/3), ×2, 17 cm⁻¹, 4.4 km/s, 41 ps, 4.9%; branch 3 at q = (1/7, 0, 1/3), ×6, 38 cm⁻¹, 3.7 km/s, 5.4 ps, 3.4%; branch 3 at q = (0, 1/7, 1/3), ×6, 39 cm⁻¹, 3.7 km/s, 5.1 ps, 3.2%; branch 2 at q = (1/7, 0, 0), ×6, 20 cm⁻¹, 2.2 km/s, 12 ps, 3.1%; branch 1 at q = (1/7, 0, 0), ×6, 19 cm⁻¹, 2.2 km/s, 11 ps, 2.9%; branch 2 at q = (0, 1/7, 1/3), ×6, 21 cm⁻¹, 2.2 km/s, 12 ps, 2.6%; branch 2 at q = (1/7, 0, 1/3), ×6, 22 cm⁻¹, 2.2 km/s, 11 ps, 2.6%. The modes nearest Γ also stand for the longer waves that the mesh misses, so their shares, and those of the lowest frequencies, depend on the mesh. The four-phonon rates are sampled at random, so the lifetime and share of a mode that is scattered mostly that way can be far off.", "It would be 16% higher without four-phonon scattering, the same with one isotope of each element, and the same by relaxation times, which treat every collision as resisting the flow. Tunnelling between modes gives 38% of it, or 0.41 W/(m K), which is left out of the shares of the heat above. Our own correction for the longest sound waves, which phono3py's mesh samples poorly, gives 7% of the conductivity. In grains of 100 nm, whose walls scatter every phonon, it is 0.99 W/(m K), or 92% as much. That includes 0.41 W/(m K) of tunnelling, which was calculated again with the walls' scattering added to the modes' widths. Of the heat in those grains, tunnelling aside, half is carried below 41 cm⁻¹ and nine tenths below 240, and the lowest three branches carry 62%. With tunnelling, the conductivity within such a grain is 0.86 W/(m K) along a, 0.86 along b and 1.25 along c. Tunnelling isn't calculated again for the mean values without four-phonon scattering and with one isotope of each element, but is held at 0.41 W/(m K).", "By the fitted force constants, the lowest optical mode at Γ is 62 cm⁻¹, moving the atoms mostly perpendicular to c, with 85% of its kinetic energy on Cs (53% on Cs1 and 32% on Cs2); and the lowest mode of the waves that double the cell, at q = (0, 0, 3/2), is 34 cm⁻¹, moving the atoms mostly perpendicular to c, with 54% of its kinetic energy on Cs (48% on Cs2), 25% on F (20% on F2) and 14% on Ni (14% on Ni2). Under 40 cm⁻¹ the fit can be off by tens of cm⁻¹, and can hide a weak instability. A mode can be low because its atoms are heavy, so these shares needn't show which atom is held most loosely.", "At 600 K its phonons are strongly damped. Heat then also shifts their frequencies, which is left out, and can change the value by a third or more.", "A separate calculation of its harmonic spectrum, by frozen waves, found no imaginary mode at its own wavevectors.", "The remaining notes are on the crystal's structure and ground state.", "The magnetic order is undecided, since the lowest states are too close to rank with confidence."]}, "run_times": {"this_property": ["Drawing of randomly displaced supercells: 2 s on 4 vCPUs (AMD EPYC).", "r²SCAN+U single point, 74 runs (spin-polarised): from 10 s (60 atoms, 2 k-points) to 55 s (100 atoms, 6 k-points) on 16 vCPUs (AMD EPYC), summing to 35 min.", "PBEsol+U single point, 2 runs (20 atoms, spin-polarised): 12 s (32 k-points) and 23 s (108 k-points) on 4 vCPUs (AMD EPYC).", "PBEsol+U relaxation (20 atoms, 32 k-points, spin-polarised, 6 steps): 12 s on 16 vCPUs (AMD EPYC).", "PBEsol+U single point with band energies, 2 runs (20 atoms, 108 k-points, spin-polarised): 13 s (bands at 32 k-points) and 20 s (bands at 40 k-points) on 16 vCPUs (AMD EPYC).", "PBEsol+U DFPT permittivity and Born charges with their ground state (20 atoms, 32 k-points, further k-points of its own for the field's response, spin-polarised): 41 s on 16 vCPUs (AMD EPYC).", "phono3py and FourPhonon, phonon Boltzmann transport with three-phonon scattering and randomly sampled four-phonon processes, after a fit of force constants to given forces (20 atoms, 441 three-phonon q-points): 7.8 min on 16 vCPUs (AMD EPYC).", "Together these used 12 vCPU-hours."]}}